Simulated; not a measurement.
{"formula": "La4FeO8", "space_group": "Cmmm", "property": "band gap and magnetic moments under pressure", "method": {"name": "r²SCAN+U (U = 2.5 eV on Fe), from cells of slightly less and more volume with the shape and atoms relaxed, at 0 K", "program": "dft", "known_error": "In our tests of r²SCAN on nine mostly stiff crystals without moments, the gap's dE/d ln V was on average 1.0 eV from the measured one and its dE/dP 7 meV per GPa, though a soft crystal's error per GPa can be many times that, and those tests say nothing of a magnet's slopes."}, "notes": ["The remaining notes are on the crystal's structure and ground state.", "In our tests on oxides, the gap in r²SCAN with a U missed measured ones by 0.5 eV on average, and was about as often too wide as too narrow.", "r²SCAN+U can choose the wrong magnetic order, or give one to a crystal that really has none."], "caution": "Some of these results are doubtful; see the notes after them.", "structure": {"cell": {"a": 5.289, "b": 12.988, "c": 5.312}, "sites": [["La", "4i", 0, 0.3638, 0], ["La", "4j", 0, 0.1373, 0.5], ["Fe", "2a", 0, 0, 0], ["O", "4i", 0, 0.1744, 0], ["O", "4j", 0, 0.3135, 0.5], ["O", "8o", 0.2431, 0, 0.2383]], "relaxed_in": "r²SCAN+U (U = 2.5 eV on Fe)", "starting_structure": "a calculated one from the Alexandria database"}, "values": {"gap_slope_with_pressure_meV_per_GPa": null, "gap_slope_with_log_volume_eV": null, "least_direct_gap_slope_with_log_volume_eV": null, "log_moment_slope_with_log_volume": 0.12, "hydrostatic_bulk_modulus_GPa": 134}, "ground_state": {"method": "r²SCAN+U", "program": "dft", "energy_above_hull_meV_per_atom": 82, "band_gap_eV": 2.38, "magnetic_order": "antiferromagnetic"}, "notes_on_the_results": {"notes": ["With 2% less and more volume (steps of 0.02 in ln V), and the shape and atoms relaxed, in the same magnetic order, the pressure changes by +2.81 and −2.54 GPa, which is a bulk modulus of 134 GPa. Each 1% of volume changes a by 0.38%, b by 0.19% and c by 0.44%.", "The r²SCAN+U gap changes by −15 meV when squeezed and by −4 meV when stretched. Those make no single slope. The squeezed side alone gives a dE/d ln V of 0.77 eV and the stretched side −0.18, and neither counts as a result.", "The least direct gap changes by −11 meV when squeezed and by −38 meV when stretched. Those make no single slope. The squeezed side alone gives a dE/d ln V of 0.56 eV and the stretched side −1.89, and neither counts as a result.", "The integral of the spin density's size, which is 0.33 μB per atom, changes by −0.23% when squeezed and by +0.23% when stretched, so d ln m/d ln V is 0.12.", "A small strain leads to a lower energy, so the structure may be unstable, and these results are for it with its symmetry kept."]}, "run_times": {"this_property": ["r²SCAN+U relaxation in a fixed cell, 7 runs (26 atoms, 120 k-points, spin-polarised): from 30 s (3 steps) to 63 s (5 steps) on 16 vCPUs (AMD EPYC), summing to 5.6 min.", "r²SCAN+U single point with band energies, 3 runs (26 atoms, 120 k-points, spin-polarised): from 36 s (bands at 31 k-points) to 41 s (bands at 48 k-points) on 16 vCPUs (AMD EPYC), summing to 1.9 min.", "Together these used 2.0 vCPU-hours."]}}